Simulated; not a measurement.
{"formula": "Na2Ag3OsO6", "space_group": "C2/m", "property": "electric field gradients and quadrupole couplings", "method": {"name": "r²SCAN", "program": "dft", "known_error": "These runs use the DFT code's usual PAW data, as the ground state did."}, "notes": ["The gradients are for atoms at rest. Vzz is the tensor's principal value of largest size. A coupling is the size of eQVzz/h, for the isotope's tabulated quadrupole moment Q (Stone, IAEA, INDC(NDS)-0833, 2021). A site's number counts its element's sites in the structure's order.", "Spin–orbit coupling is left out, which can move the gradients at and beside Os. In our tests it moved some heavy elements' by next to nothing, and Bi's in Bi₂Se₃ by over half.", "We haven't compared a gradient at Os with measurement, so the known error doesn't cover it.", "The gradients are those of the magnetic state, whose order, uneven filling of the orbitals or slight distortion can give a site a gradient or an asymmetry that the structure's symmetry forbids. Where it makes a site's atoms differ, the largest is given. An NQR line leaves out the hyperfine field of that order, which would split it.", "The gradient at Os depends on how its open d shell is filled, which spin–orbit coupling, left out here, can change. In our tests on four salts of Fe with nearly degenerate d orbitals, the splittings were mostly 1.6 to 3 times too large.", "The remaining notes are on the crystal's structure and ground state.", "With spin–orbit coupling a gap in r²SCAN is usually too narrow, so it needn't be nearer the real one than the gap without.", "The magnetic orders were compared without spin–orbit coupling, which is strong on Os, and can change which is lowest.", "r²SCAN can choose the wrong magnetic order, or give one to a crystal that really has none."], "caution": "The crystal's structure or ground state is in some doubt; see the notes after the results.", "values": {"sites": {"Na": {"Vzz_1e21_V_per_m2": 0.65, "asymmetry": 0.0, "isotope": "23Na", "quadrupole_coupling_size_MHz": 1.63, "highest_NQR_line_MHz": 0.815}, "Ag1": {"Vzz_1e21_V_per_m2": -18.7, "asymmetry": 0.19}, "Ag2": {"Vzz_1e21_V_per_m2": -18.7, "asymmetry": 0.13}, "Os": {"Vzz_1e21_V_per_m2": -28.9, "asymmetry": 0.17, "Vzz_axis": "at 56° to its shortest bond (to O)", "isotope": "189Os", "quadrupole_coupling_size_MHz": 600, "highest_NQR_line_MHz": 301}, "O1": {"Vzz_1e21_V_per_m2": 6.71, "asymmetry": 0.21, "isotope": "17O", "quadrupole_coupling_size_MHz": 4.16, "highest_NQR_line_MHz": 1.24}, "O2": {"Vzz_1e21_V_per_m2": 6.79, "asymmetry": 0.21, "isotope": "17O", "quadrupole_coupling_size_MHz": 4.2, "highest_NQR_line_MHz": 1.25}}}, "structure": {"cell": {"a": 5.62, "b": 9.691, "c": 6.525, "beta": 107.83}, "sites": [["Na", "4g", 0, 0.1665, 0], ["Ag", "2c", 0, 0, 0.5], ["Ag", "4h", 0, 0.349, 0.5], ["Os", "2b", 0, 0.5, 0], ["O", "4i", 0.1642, 0, 0.8281], ["O", "8j", 0.0769, 0.361, 0.8288]], "relaxed_in": "r²SCAN", "starting_structure": "a calculated one from the Alexandria database"}, "ground_state": {"method": "r²SCAN", "program": "dft", "energy_above_hull_meV_per_atom": 10, "magnetic_order": "antiferromagnetic"}, "notes_on_the_results": {"notes": ["By Löwdin's projections in the DFT code, Os's d orbitals hold 5.49 electrons, and dxy + dx²−y² − (dxz + dyz)/2 − dz² is −0.27, with z along the axis of Vzz. These counts move charge from anions to cations, so they compare only between sites with like neighbours, and to about 0.03 electron. A positive imbalance makes Vzz more positive, but uneven p orbitals, which aren't counted, often outweigh it.", "The remaining notes are on the crystal's structure and ground state.", "Without a U, the gap in r²SCAN of a compound with moments on an open d shell can be several times too narrow."]}, "run_times": {"this_property": ["r²SCAN single point with electric field gradients (24 atoms, 288 k-points, spin-polarised): 77 s on 16 vCPUs (Intel Xeon).", "r²SCAN single point (24 atoms, 288 k-points, spin-polarised): 3.3 min on 16 vCPUs (Intel Xeon).", "Together these used 74 vCPU-minutes."]}}